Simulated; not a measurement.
{"formula": "CaBi2O(BO3)2", "space_group": "Pnma", "property": "electric field gradients and quadrupole couplings", "method": {"name": "r²SCAN+rVV10", "program": "dft", "known_error": "In our tests on 74 crystals, 83 quadrupole couplings of various elements lay typically 10% from the measured ones, and within 25% four times in five, though small ones can be far off."}, "notes": ["The gradients are for atoms at rest. Vzz is the tensor's principal value of largest size. A coupling is the size of eQVzz/h, for the isotope's tabulated quadrupole moment Q (Stone, IAEA, INDC(NDS)-0833, 2021, and for Bi arXiv:2503.19488). A site's number counts its element's sites in the structure's order. The gradients are calculated with harder PAW data than usual, which can change the gradients at elements other than Bi by about a tenth.", "Spin–orbit coupling is left out, which can move the gradients at and beside Bi. In our tests it moved some heavy elements' by next to nothing, and Bi's in Bi₂Se₃ by over half.", "The remaining notes are on the crystal's structure and ground state.", "Without spin–orbit coupling, a wide gap in r²SCAN+rVV10 of an oxide of Bi is typically within about 10% of the measured edge of absorption.", "With spin–orbit coupling a gap in r²SCAN+rVV10 is usually too narrow, so it needn't be nearer the real one than the gap without."], "caution": "Some of these results are doubtful; see the notes after them.", "values": {"sites": {"Ca": {"Vzz_1e21_V_per_m2": -3.15, "asymmetry": 0.74, "isotope": "43Ca", "quadrupole_coupling_size_MHz": 3.11, "highest_NQR_line_MHz": 0.628}, "Bi": {"Vzz_1e21_V_per_m2": -49.5, "asymmetry": 0.43, "Vzz_axis": "at 41° to its shortest bond (to O)", "isotope": "209Bi", "quadrupole_coupling_size_MHz": 505, "highest_NQR_line_MHz": 82.8}, "B": {"Vzz_1e21_V_per_m2": 3.1, "asymmetry": 0.24, "isotope": "11B", "quadrupole_coupling_size_MHz": 3.04, "highest_NQR_line_MHz": 1.53}, "O1": {"Vzz_1e21_V_per_m2": 9.55, "asymmetry": 0.12, "isotope": "17O", "quadrupole_coupling_size_MHz": 5.91, "highest_NQR_line_MHz": 1.77}, "O2": {"Vzz_1e21_V_per_m2": 3.66, "asymmetry": 0.63, "isotope": "17O", "quadrupole_coupling_size_MHz": 2.27, "highest_NQR_line_MHz": 0.637}, "O3": {"Vzz_1e21_V_per_m2": 3.25, "asymmetry": 0.85, "isotope": "17O", "quadrupole_coupling_size_MHz": 2.01, "highest_NQR_line_MHz": 0.545}, "O4": {"Vzz_1e21_V_per_m2": 4.15, "asymmetry": 0.51, "isotope": "17O", "quadrupole_coupling_size_MHz": 2.57, "highest_NQR_line_MHz": 0.736}}}, "structure": {"cell": {"a": 8.856, "b": 12.453, "c": 5.443}, "sites": [["Ca", "4c", 0.168, 0.25, 0.0462], ["Bi", "8d", 0.1711, 0.589, 0.0611], ["B", "8d", 0.017, 0.1191, 0.5106], ["O", "4c", 0.366, 0.25, 0.4682], ["O", "8d", 0.0933, 0.1094, 0.2952], ["O", "8d", 0.1028, 0.1212, 0.7259], ["O", "8d", 0.1366, 0.6219, 0.4636]], "relaxed_in": "r²SCAN+rVV10", "starting_structure": "a calculated one from the Materials Project"}, "ground_state": {"method": "r²SCAN+rVV10", "program": "dft", "energy_above_hull_meV_per_atom": 0, "magnetic_order": "none"}, "notes_on_the_results": {"notes": ["By Löwdin's projections, Bi's p orbital along the axis of Vzz holds 0.64 electrons, and the two across it 0.48 each on average. These counts move charge from anions to cations, so they compare only between sites with like neighbours, and to about 0.03 electron. In our tests an imbalance of under 0.2 electron followed the gradient poorly.", "Where the asymmetry is near 1, Vzz's sign and axis say little.", "The remaining notes are on the crystal's structure and ground state.", "The ground state's band edges weren't searched for again with spin–orbit coupling, so its gap with that may be too wide."]}, "run_times": {"this_property": ["r²SCAN+rVV10 single point with electric field gradients (48 atoms, 60 k-points, 800 eV cutoff): 50 s on 16 vCPUs (AMD EPYC).", "r²SCAN+rVV10 single point (48 atoms, 60 k-points): 29 s on 16 vCPUs (AMD EPYC).", "Together these used 21 vCPU-minutes."]}}